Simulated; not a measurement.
{"formula": "C9H9F3N4O4", "space_group": "P-1", "property": "band gap", "method": {"name": "HSE06, without phonons or spin–orbit coupling, but for the values that name the coupling", "program": "dft", "known_error": "In our tests on crystals of molecules or rare-gas atoms, HSE06's gap was 2 to 4.6 eV narrower than our G₀W₀'s and 3.8 narrower than one measured band gap, though 0.3 above one edge of absorption."}, "notes": ["HSE06's band edges were sought on its k-mesh, at points where the ground state's bands lie at or near their edges, and where its own levels pointed to a narrower gap. So a place that symmetry doesn't fix is usually taken from those bands, and is only rough.", "Coordinates of k are in the reciprocal axes of the conventional cell."], "caution": "The crystal's structure or ground state is in some doubt; see the notes after the results.", "structure": {"cell": {"a": 5.11, "b": 8.472, "c": 12.784, "alpha": 91.49, "beta": 95.8, "gamma": 103.24}, "sites": [["C", "2i", -0.0124, 0.1702, 0.2897], ["C", "2i", 0.2002, 0.6663, 0.2148], ["C", "2i", 0.1855, 0.2377, 0.0215], ["C", "2i", 0.2392, 0.4105, 0.2972], ["C", "2i", 0.2564, 0.0257, 0.41], ["C", "2i", 0.3733, 0.6136, 0.5793], ["C", "2i", 0.4125, 0.3537, 0.6614], ["C", "2i", 0.371, 0.3195, 0.3632], ["C", "2i", 0.4164, 0.2201, 0.1054], ["H", "2i", 0.0993, 0.3932, 0.5588], ["H", "2i", 0.0644, 0.5846, 0.1558], ["H", "2i", 0.0855, 0.7313, 0.2605], ["H", "2i", 0.1765, 0.9345, 0.732], ["H", "2i", 0.075, 0.9285, 0.3968], ["H", "2i", 0.2344, 0.6601, 0.8294], ["H", "2i", 0.3072, 0.0577, 0.4936], ["H", "2i", 0.3464, 0.7538, 0.1769], ["H", "2i", 0.423, -0.0119, 0.3776], ["O", "2i", 0.2383, 0.6819, 0.5175], ["O", "2i", 0.3139, 0.2084, 0.6667], ["O", "2i", 0.3945, 0.646, 0.8828], ["O", "2i", 0.4096, 0.0948, 0.1493], ["N", "2i", 0.0015, 0.3175, 0.2515], ["N", "2i", 0.2027, 0.1662, 0.357], ["N", "2i", 0.2823, 0.4505, 0.5993], ["N", "2i", 0.3442, 0.5705, 0.2828], ["F", "2i", -0.0494, 0.1396, 0.0375], ["F", "2i", 0.1519, 0.3899, 0.0215], ["F", "2i", 0.2445, 0.2, 0.925]], "relaxed_in": "r²SCAN+rVV10", "starting_structure": "a measured one from the Crystallography Open Database"}, "values": {"band_gap_eV": 4.34, "gap_type": "indirect", "valence_top_at": "Γ", "conduction_bottom_at": "near k = (−0.45, 0.21, 0.08)", "least_direct_gap_eV": 4.46, "least_direct_gap_at": "near k = (−0.4, 0.04, 0.08)", "band_gap_with_spin_orbit_eV": 4.34}, "ground_state": {"method": "r²SCAN+rVV10", "program": "dft", "energy_above_hull_meV_per_atom": 207, "band_gap_eV": 3.51, "magnetic_order": "none"}, "notes_on_the_results": {"notes": ["Spin–orbit coupling doesn't change the gap in r²SCAN on this structure, and so is taken not to change HSE06's.", "The remaining notes are on the crystal's structure and ground state.", "The crystal's relaxation moved far from the starting structure.", "Its volume ends 14% smaller and its cell's c ends 14% shorter than in the measured structure from which it began. The calculation leaves out thermal and zero-point expansion."]}, "run_times": {"this_property": ["HSE06 single point with band energies (58 atoms, 16 k-points, bands at 7 k-points): 39 s on 32 vCPUs (Intel Xeon).", "r²SCAN single point, 2 runs (58 atoms): 9 s (24 k-points) and 14 s (84 k-points) on 16 vCPUs (AMD EPYC).", "r²SCAN single point with band energies, 2 runs (58 atoms, 24 k-points): 16 s (bands at 69 k-points) and 21 s (bands at 81 k-points) on 16 vCPUs (AMD EPYC).", "r²SCAN+SOC single point with band energies (58 atoms, 24 k-points, with a search for the band edges over many further k-points): 21 s on 16 vCPUs (AMD EPYC).", "Together these used 42 vCPU-minutes.", "Of these, the runs added for a study of the band edges with spin–orbit coupling (methods run: r²SCAN, r²SCAN+SOC) used 22 vCPU-minutes.", "A calculation may also rest on runs that weren't added for it."]}}